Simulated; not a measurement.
{"formula": "Sc4Zr3O12", "space_group": "P-1", "property": "effective masses", "method": {"name": "r²SCAN without spin–orbit coupling or phonons, as the bare bands' conductivity masses, averaged over each edge's carriers at 300 K", "program": "The DFT code and BoltzTraP2 26.3.1"}, "notes": ["A carrier's mass is the harmonic mean over directions.", "The distance to the next band is the least at one k-point, among the states within 0.1 eV of the edge.", "Coordinates of k are in the reciprocal axes of the conventional cell.", "The remaining notes are on the crystal's structure and ground state.", "The gap in r²SCAN is typically 20 to 30% too narrow, by our tests."], "caution": "Some of these results are doubtful; see the notes after them.", "values": {"electron_mass_mₑ": 5.4, "electron_masses_by_direction_mₑ": {"at 16° from [01−1]": 3.6, "at 25° from [1−1−1]": 5.8, "at 12° from the normal to the bc plane": 9.7}, "electron_density_of_states_mass_mₑ": 5.9, "effective_density_of_conduction_states_at_300_K_per_cm3": 3.6e+20, "conduction_bottom_at": "zone-boundary point k = (0.5, −0.5, 0)", "distance_to_the_next_conduction_band_eV": 0.0, "hole_mass_mₑ": 4.7, "hole_masses_by_direction_mₑ": {"at 15° from [111]": 3.4, "at 20° from [10−1]": 5.2, "at 21° from [1−10]": 6.5}, "hole_density_of_states_mass_mₑ": 9.6, "effective_density_of_valence_states_at_300_K_per_cm3": 7.4e+20, "valence_top_at": "Γ", "distance_to_the_next_valence_band_eV": 0.0}, "structure": {"cell": {"a": 6.165, "b": 6.194, "c": 12.251, "alpha": 99.39, "beta": 99.42, "gamma": 99.76}, "sites": [["Sc", "2i", 0.1051, 0.3227, 0.3192], ["Sc", "2i", 0.1071, 0.316, 0.821], ["Sc", "2i", 0.1778, 0.8586, 0.9456], ["Sc", "2i", 0.3626, 0.3954, 0.5938], ["Zr", "2i", 0.1855, 0.8587, 0.4435], ["Zr", "2i", 0.3605, 0.3882, 0.0946], ["Zr", "2i", 0.4937, 0.9958, 0.7513], ["O", "2i", 0.0744, 0.1766, 0.4599], ["O", "2i", 0.0807, 0.4291, 0.1596], ["O", "2i", 0.078, 0.4167, 0.659], ["O", "2i", 0.0834, 0.1807, 0.9618], ["O", "2i", 0.176, 0.8991, 0.7785], ["O", "2i", 0.1806, 0.9059, 0.2806], ["O", "2i", 0.3216, 0.5825, 0.4637], ["O", "2i", 0.3227, 0.5817, 0.9637], ["O", "2i", 0.4047, 0.0599, 0.0881], ["O", "2i", 0.4131, 0.0604, 0.5883], ["O", "2i", 0.4364, 0.326, 0.2886], ["O", "2i", 0.4405, 0.317, 0.7994]], "relaxed_in": "r²SCAN", "starting_structure": "a calculated one from the Materials Project"}, "ground_state": {"method": "r²SCAN", "program": "dft", "energy_above_hull_meV_per_atom": 20, "magnetic_order": "none"}, "notes_on_the_results": {"on_the_method": {"known_error": "We have no test on bands as narrow as its electrons' and holes', whose masses depend strongly on the functional, and whose real carriers often hop as small polarons."}}, "run_times": {"this_property": ["r²SCAN single point with band energies, 6 runs (38 atoms, 24 k-points): from 10 s (bands at 1 k-point) to 1.9 min (bands at 266 k-points) on 16 vCPUs (AMD EPYC), summing to 6.5 min.", "BoltzTraP2, band interpolation and Boltzmann transport (38 atoms, 16 bands, 596 irreducible k-points): 11 s on 4 vCPUs (AMD EPYC).", "Together these used 1.8 vCPU-hours."]}}